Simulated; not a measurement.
{"formula": "ZnAu2(CN)8·8H2O", "space_group": "P-1", "property": "electric field gradients and quadrupole couplings", "method": {"name": "r²SCAN+rVV10", "program": "dft", "known_error": "These runs use's own PAW data, which differ from the ground state's."}, "notes": ["The gradients are for atoms at rest. Vzz is the tensor's principal value of largest size. A coupling is the size of eQVzz/h, for the isotope's tabulated quadrupole moment Q (Stone, IAEA, INDC(NDS)-0833, 2021). A site's number counts its element's sites in the structure's order.", "Spin–orbit coupling is left out, which can move the gradients at and beside Au. In our tests it moved some heavy elements' by next to nothing, and Bi's in Bi₂Se₃ by over half.", "Our tests had no ²H, and no ¹⁴N in a molecule. Where water or a CH₃, NH₃ or NH₄ group turns, a measured coupling is an average, and can be far smaller.", "The remaining notes are on the crystal's structure and ground state.", "In our tests on compounds of Rh, Ir, Pd, Pt or Au with oxygen or a halogen, the gap in r²SCAN+rVV10 was typically 30 to 50% narrower than HSE06's, which may itself be too wide."], "caution": "Some of these results are doubtful; see the notes after them.", "values": {"sites": {"Zn": {"Vzz_1e21_V_per_m2": 1.81, "asymmetry": 0.89, "isotope": "67Zn", "quadrupole_coupling_size_MHz": 5.35, "highest_NQR_line_MHz": 1.44}, "Au1": {"Vzz_1e21_V_per_m2": 57.8, "asymmetry": 0.05, "Vzz_axis": "at 90° to its shortest bond (to C)", "isotope": "197Au", "quadrupole_coupling_size_MHz": 765, "highest_NQR_line_MHz": 382}, "Au2": {"Vzz_1e21_V_per_m2": 61.3, "asymmetry": 0.05, "Vzz_axis": "at 90° to its shortest bond (to C)", "isotope": "197Au", "quadrupole_coupling_size_MHz": 811, "highest_NQR_line_MHz": 406}, "C1": {"Vzz_1e21_V_per_m2": -4.44, "asymmetry": 0.02}, "C2": {"Vzz_1e21_V_per_m2": -4.58, "asymmetry": 0.07}, "C3": {"Vzz_1e21_V_per_m2": -4.61, "asymmetry": 0.04}, "C4": {"Vzz_1e21_V_per_m2": -4.46, "asymmetry": 0.08}, "O1": {"Vzz_1e21_V_per_m2": -11.0, "asymmetry": 0.8, "isotope": "17O", "quadrupole_coupling_size_MHz": 6.83, "highest_NQR_line_MHz": 1.87}, "O2": {"Vzz_1e21_V_per_m2": -14.0, "asymmetry": 0.64, "isotope": "17O", "quadrupole_coupling_size_MHz": 8.66, "highest_NQR_line_MHz": 2.43}, "O3": {"Vzz_1e21_V_per_m2": -11.8, "asymmetry": 0.94, "isotope": "17O", "quadrupole_coupling_size_MHz": 7.31, "highest_NQR_line_MHz": 1.95}, "O4": {"Vzz_1e21_V_per_m2": -11.9, "asymmetry": 0.87, "isotope": "17O", "quadrupole_coupling_size_MHz": 7.35, "highest_NQR_line_MHz": 1.98}, "N1": {"Vzz_1e21_V_per_m2": -7.84, "asymmetry": 0.07, "isotope": "14N", "quadrupole_coupling_size_MHz": 3.88, "highest_NQR_line_MHz": 2.98}, "N2": {"Vzz_1e21_V_per_m2": -8.19, "asymmetry": 0.09, "isotope": "14N", "quadrupole_coupling_size_MHz": 4.05, "highest_NQR_line_MHz": 3.13}, "N3": {"Vzz_1e21_V_per_m2": -6.68, "asymmetry": 0.09, "isotope": "14N", "quadrupole_coupling_size_MHz": 3.3, "highest_NQR_line_MHz": 2.55}, "N4": {"Vzz_1e21_V_per_m2": -8.05, "asymmetry": 0.1, "isotope": "14N", "quadrupole_coupling_size_MHz": 3.98, "highest_NQR_line_MHz": 3.08}, "H1": {"Vzz_1e21_V_per_m2": 2.92, "asymmetry": 0.13, "isotope": "2H", "quadrupole_coupling_size_MHz": 0.202, "highest_NQR_line_MHz": 0.158}, "H2": {"Vzz_1e21_V_per_m2": 2.96, "asymmetry": 0.11, "isotope": "2H", "quadrupole_coupling_size_MHz": 0.204, "highest_NQR_line_MHz": 0.159}, "H3": {"Vzz_1e21_V_per_m2": 3.59, "asymmetry": 0.13, "isotope": "2H", "quadrupole_coupling_size_MHz": 0.248, "highest_NQR_line_MHz": 0.195}, "H4": {"Vzz_1e21_V_per_m2": 3.36, "asymmetry": 0.11, "isotope": "2H", "quadrupole_coupling_size_MHz": 0.232, "highest_NQR_line_MHz": 0.181}, "H5": {"Vzz_1e21_V_per_m2": 2.95, "asymmetry": 0.16, "isotope": "2H", "quadrupole_coupling_size_MHz": 0.204, "highest_NQR_line_MHz": 0.161}, "H6": {"Vzz_1e21_V_per_m2": 3.11, "asymmetry": 0.12, "isotope": "2H", "quadrupole_coupling_size_MHz": 0.215, "highest_NQR_line_MHz": 0.168}, "H7": {"Vzz_1e21_V_per_m2": 3.58, "asymmetry": 0.1, "isotope": "2H", "quadrupole_coupling_size_MHz": 0.247, "highest_NQR_line_MHz": 0.192}, "H8": {"Vzz_1e21_V_per_m2": 3.05, "asymmetry": 0.11, "isotope": "2H", "quadrupole_coupling_size_MHz": 0.211, "highest_NQR_line_MHz": 0.164}}}, "structure": {"cell": {"a": 6.369, "b": 8.289, "c": 10.159, "alpha": 93.61, "beta": 104.9, "gamma": 99.47}, "sites": [["Zn", "1a", 0, 0, 0], ["Au", "1f", 0.5, 0, 0.5], ["Au", "1g", 0, 0.5, 0.5], ["C", "2i", 0.01, 0.4241, 0.6832], ["C", "2i", 0.0967, 0.7309, 0.5893], ["C", "2i", 0.3233, 0.0063, 0.3081], ["C", "2i", 0.4531, 0.2246, 0.5519], ["O", "2i", 0.0151, 0.2547, 0.0304], ["O", "2i", 0.2613, 0.0285, 0.9123], ["O", "2i", 0.3974, 0.4476, 0.163], ["O", "2i", 0.4154, 0.7034, 0.0027], ["N", "2i", 0.0215, 0.3826, 0.7906], ["N", "2i", 0.1523, 0.8645, 0.642], ["N", "2i", 0.2242, 0.0099, 0.1966], ["N", "2i", 0.4291, 0.3553, 0.5834], ["H", "2i", 0.0195, 0.3016, 0.9439], ["H", "2i", 0.1461, 0.3202, 0.0986], ["H", "2i", 0.2307, -0.0051, 0.8148], ["H", "2i", 0.2672, 0.7299, 0.9752], ["H", "2i", 0.3834, 0.1248, 0.9384], ["H", "2i", 0.4051, 0.6181, 0.0651], ["H", "2i", 0.4702, 0.4932, 0.2576], ["H", "2i", 0.4975, 0.3906, 0.1259]], "relaxed_in": "r²SCAN+rVV10", "starting_structure": "a measured one from the Crystallography Open Database"}, "ground_state": {"method": "r²SCAN+rVV10", "program": "dft", "energy_above_hull_meV_per_atom": 298, "magnetic_order": "none"}, "notes_on_the_results": {"notes": ["By Löwdin's projections in the DFT code, Au1's d orbitals hold 9.07 electrons, and dxy + dx²−y² − (dxz + dyz)/2 − dz² is −0.60, with z along the axis of Vzz; Au2's d orbitals hold 9.07 electrons, and dxy + dx²−y² − (dxz + dyz)/2 − dz² is −0.60, with z along the axis of Vzz. These counts move charge from anions to cations, so they compare only between sites with like neighbours, and to about 0.03 electron. A positive imbalance makes Vzz more positive, but uneven p orbitals, which aren't counted, often outweigh it.", "The gradient at Au1 and Au2 is less sure than the known error says. Those of linear gold(I) were 11 to 38% too small, and those of square-planar gold(III) up to 1.9 mm/s off, most of all where the measured one is near zero.", "Where the asymmetry is near 1, Vzz's sign and axis say little.", "The remaining notes are on the crystal's structure and ground state.", "Its volume ends 6% smaller than in the measured structure from which it began. The calculation leaves out thermal and zero-point expansion."]}, "run_times": {"this_property": ["r²SCAN+rVV10 single point with electric field gradients (43 atoms, 90 k-points): 1.9 min on 4 vCPUs (Intel Xeon).", "r²SCAN+rVV10 single point (43 atoms, 90 k-points): 49 s on 16 vCPUs (AMD EPYC).", "Together these used 21 vCPU-minutes."]}}